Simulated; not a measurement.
{"formula": "InGaP2", "space_group": "P-4m2", "property": "point defect", "of": {"defect": "Ga vacancy"}, "method": {"name": "HSE06 supercell at one k-point, with the atoms relaxed from where r²SCAN left them after a search in PBEsol, and corrected for its size, with r²SCAN's changes of energy in a larger supercell of 96 atoms", "program": "VASP 6.6.1, with our DFT code for the band gap and the permittivities, and pydefect 0.10.1 for the correction", "known_error": "This sort of defect wasn't checked systematically, but donors' levels deeper than 0.1 eV were 0.3 eV from measured ones on average, and anion vacancies' 0.5 eV; those tests had no larger supercell and no relaxation in the hybrid."}, "notes": ["Charges from +3 to −3 were calculated, in a supercell of 48 atoms whose images lie 10.6 Å apart. There, at one mean-value k-point, away from Γ, VASP relaxed 41 defect structures with PBEsol, and then, with r²SCAN, the best at each charge that the defect held. A relaxation stops, often at its first step in the second functional, once it is predicted to gain under 4 meV more in the first or 8 meV in the second, and that gain is counted. One that runs out of steps may have up to 50 meV left. The size correction (after Kumagai and Oba) uses a static permittivity of 12.2 to 12.3 by axis.", "The remaining notes are on the crystal's structure and ground state.", "The gap in r²SCAN is typically 20 to 30% too narrow, by our tests."], "caution": "Some of these results are doubtful; see the notes after them.", "values": {"host_band_gap_eV": 1.76, "stable_charges": [3, 1, -3], "transition_levels": [{"charges": "+3/+1", "above_valence_band_eV": 0.13, "below_conduction_band_eV": 1.64}, {"charges": "+1/-3", "above_valence_band_eV": 1.12, "below_conduction_band_eV": 0.64}]}, "structure": {"cell": {"a": 4.002, "c": 5.718}, "sites": [["In", "1a", 0, 0, 0], ["Ga", "1c", 0.5, 0.5, 0.5], ["P", "2g", 0, 0.5, 0.2714]], "relaxed_in": "r²SCAN", "starting_structure": "an ordered model of a disordered alloy, made by putting other elements into a structure from the Materials Project or the Crystallography Open Database and relaxing it with the learned potential PET-OMat"}, "ground_state": {"method": "r²SCAN", "program": "our DFT code", "energy_above_hull_meV_per_atom": 29, "magnetic_order": "none"}, "notes_on_the_results": {"notes": ["VASP then relaxed the perfect cell and seven of the defect's structures in HSE06, on the same lattice. The perfect cell's atoms moved by up to 0.01 Å, which gained 0.00 eV, and the defect's structures were given the same moves beforehand. The valence-band top is the perfect cell's highest level, moved by r²SCAN's step from its k-point to the true top. The gap of 1.76 eV is HSE06's by our DFT code on r²SCAN's structure, plus the 0.01 eV by which relaxing widened it at the cell's k-point.", "With r²SCAN, VASP also relaxed the states that are stable or nearly so in a larger supercell, of 96 atoms whose images lie 14.0 Å apart, and corrected them likewise. That changed their energies by +0.10 eV at +3, −0.05 eV at +2, +0.05 eV at +1, +0.11 eV at 0, +0.26 eV at −1, −0.08 eV at −2 and −0.11 eV at −3. HSE06 wasn't run in that cell, and its energies at those charges are given the same changes.", "As the Fermi level rises through the gap, the defect's charge goes from +3 to +1, then −3. (+3/+1) lies 0.13 eV above the valence-band top and 1.64 eV below the conduction-band bottom. It takes more than one electron at once (negative U), and there the charge +2 lies 0.15 eV higher. (+1/−3) lies 1.12 eV above the valence-band top and 0.64 eV below the conduction-band bottom. It takes more than one electron at once (negative U), and there the charge 0 lies 0.15 eV higher, −1 lies 0.69 eV higher and −2 lies 0.10 eV higher.", "Counting from the valence-band top, the study from r²SCAN's energies, in HSE06's gap of 1.75 eV on r²SCAN's structure, has (+3/+1) at 0.02 eV; (+1/−3) at 1.02 eV.", "At a charge of −3, its 4 nearest P (at first 2.39 Å away) move about 0.15 Å inwards. At a charge of +1, one P atom nearby moves 2.5 Å, into the empty site, and then has 3 P at 2.24 to 2.27 Å. At a charge of +3, one P atom nearby moves 2.4 Å, into the empty site, and then has 3 P at 2.23 to 2.26 Å.", "At a charge of −1 it can rearrange, but the best such structure that was found misses being stable by 0.69 eV where it comes nearest: one P atom nearby moves 2.4 Å, into the empty site, and then has 3 P at 2.23 to 2.28 Å.", "The defect's own relaxation in HSE06 gained 0.02 eV at +3, 0.04 eV at +2, 0.01 eV at +1, 0.01 eV at 0, 0.01 eV at −1, 0.04 eV at −2 and 0.01 eV at −3.", "The following capture's numbers are only for information, and aren't settled, since one of its two states isn't counted as stable. At a charge of −3 the defect can capture a hole from the valence-band top, which frees 1.02 eV. The atoms then move, by 3.3 amu^½ Å in mass-weighted distance, and give 0.20 eV to phonons, so the emission peaks at 0.82 eV. Of that relaxation, 0.04 eV is the correction for the cell's size, mostly for the ions' polarisation beyond it. The motion and its forces are only those within the cell. By the forces that set off that motion, the phonons' mean energy is 19 meV, and so the Huang–Rhys factor is 11. That makes the band 0.14 eV wide at half its height in the cold, and 0.24 eV at 300 K. The two states' parabolas cross 0.86 eV up, which is the classical barrier to capture without light. Any error in HSE06's gap passes into these energies. This capture is at the level (−2/−3), 1.02 eV above the valence-band top and 0.74 eV below the conduction-band bottom. That isn't among the levels above, since the state at a charge of −2 misses being stable by 0.10 eV where it comes nearest. In that state, with one unpaired electron and 60% of the atoms' spin on one P, its 4 nearest P (at first 2.39 Å away) move by up to 0.1 Å outwards and 0.2 Å inwards.", "At a charge of −1 or above, the vacancy's holes can bond the anions around it in many ways. So further starting structures brought those anions together, or moved one towards the empty site. The most promising new structures, if any, were also relaxed in r²SCAN, and count where it finds them clearly lower. A still lower one isn't ruled out. That near the valence-band top, and at so high a charge, (+3/+1) may not lie in the gap at all, given the error of the correction for the cell's size.", "At a charge of +1 and +3 it has in effect become P on Ga's site beside a vacancy of P. No barrier to that change was calculated, so a plain vacancy may persist, with other levels. Only the nearest neighbours are listed, so longer bonds may be left out.", "The remaining notes are on the crystal's structure and ground state.", "Another structure of this formula, one from Alexandria in space group I-42d, lies 17 meV per atom below the crystal."]}, "run_times": {"this_property": ["Our DFT code, r²SCAN single point (4 atoms, 96 k-points): 8 s on 4 vCPUs (Intel Xeon Platinum 8488C).", "Our DFT code, HSE06 single point with band energies (4 atoms, 245 k-points, bands at 1 k-point): 27 s on 16 vCPUs (AMD EPYC).", "Our DFT code, r²SCAN single point with band energies (4 atoms, 245 k-points, bands at 4 k-points): 6 s on 4 vCPUs (AMD EPYC).", "Our DFT code, r²SCAN DFPT Γ-point phonons, permittivity and Born charges with their ground state (4 atoms, 256 k-points, 864-point k-mesh for the density and further k-points of its own for the field's response): 58 s on 4 vCPUs (Intel Xeon 6975P-C).", "pydefect, finite-size charge corrections, 61 runs: 1 to 4 s each on 4 vCPUs, summing to 2.5 min.", "Its runs, timed or not, include those on the perfect crystal, and the semilocal search for the defect's structures."]}}